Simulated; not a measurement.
{"formula": "Cs3LaCe2Te6", "space_group": "C2/m", "property": "orbital make-up of the electronic states", "method": {"name": "r²SCAN+rVV10, with Löwdin's projections of the states", "program": "our DFT code", "known_error": "In our tests on 61 crystals, our DFT code and VASP agreed within 0.05 eV on a centre and 1 point on a share nine times in ten, but another choice of orbitals often changes a share by 10 to 60% of itself, and typically moves a centre by 0.1 eV, or by 0.3 for an early metal's d and 0.7 for a metal's p."}, "notes": ["Our DFT code projects the states on free atoms' orbitals, made orthogonal by Löwdin's method, and our own script averages over energy, so counts and shares are approximate.", "A shell's centre is the mean energy of the middle 80% of its filled states, over all its element's atoms, and its marks are the means around their 10% and 90% points. Its count includes its share of the bonds, so a formally empty shell has one too.", "Energies are from the valence-band top, and states are counted down to −12 eV, or −17 for Cs 5p, La 5d, Ce 5d, Te 5s and Te 5p. A shell may have gaps between its marks, so its centre is a mean and needn't be a level. Weight in a distant band can pull a mark far out, and the centre too.", "The shares of the highest filled and the lowest empty state are means over any states that are degenerate with them. Those within 0.3 eV can differ, since a flatter band nearby can outweigh that state.", "The rest of the states lies in shells that aren't named, such as most elements' outer s, or in no orbital, as between the atoms. Most metals' empty p shells aren't projected on, so their neighbours' counts and shares take in part of that weight.", "The empty d shell of Cs isn't projected on, so the other atoms' shares take in part of that weight.", "The d shells of La and Ce are wide enough to take in part of the neighbours' states, so their weight in the filled states can be too high.", "The f shell of La is empty in the free atom, so its count is mixed in from other states, and its weight in the filled states depends much on the projection.", "These states are calculated without spin–orbit coupling, which would split Ce 4f, Cs 5p and Te 5p.", "The remaining notes are on the crystal's structure and ground state.", "r²SCAN leaves the 4f electron of trivalent Ce at the Fermi level, which can make an insulator a metal. A partly filled 4f shell has several states in r²SCAN, and a calculation can end in one that is up to 0.1 eV per atom above the lowest.", "r²SCAN+rVV10 can choose the wrong magnetic order, or give one to a crystal that really has none."], "caution": "The crystal's structure or ground state is in some doubt; see the notes after the results.", "values": {"filled_shells": {"Cs 5p": {"electrons_per_atom": 6.0, "centre_eV": -9.05, "lower_mark_eV": -9.4, "upper_mark_eV": -8.9}, "La 5d": {"electrons_per_atom": 1.8, "centre_eV": null, "lower_mark_eV": null, "upper_mark_eV": -1.7}, "La 4f": {"electrons_per_atom": 0.2, "centre_eV": -1.45, "lower_mark_eV": -3.4, "upper_mark_eV": -1.0}, "Ce 5d": {"electrons_per_atom": 1.7, "centre_eV": null, "lower_mark_eV": null, "upper_mark_eV": -1.7}, "Ce 4f": {"electrons_per_atom": 1.2, "centre_eV": -0.15, "lower_mark_eV": -1.4, "upper_mark_eV": 0.0}, "Te 5s": {"electrons_per_atom": 1.7, "centre_eV": -10.49, "lower_mark_eV": -10.7, "upper_mark_eV": -9.7}, "Te 5p": {"electrons_per_atom": 4.8, "centre_eV": -1.95, "lower_mark_eV": -2.8, "upper_mark_eV": -1.2}}, "shares_within_0.3_eV_of_the_valence_band_top_percent": {"Ce 4f": 100}, "shares_within_0.3_eV_of_the_conduction_band_bottom_percent": {"Ce 4f": 86, "Ce 5d": 4, "La 5d": 3, "Te 5p": 3, "the rest": 3}, "shares_of_the_highest_filled_state_percent": {"Ce 4f": 100}, "shares_of_the_lowest_empty_state_percent": {"Ce 4f": 90, "La 5d": 4, "Ce 5d": 3, "Te 5p": 1, "the rest": 2}}, "structure": {"cell": {"a": 8.144, "b": 14.105, "c": 9.256, "beta": 107.05}, "sites": [["Cs", "2a", 0, 0, 0], ["Cs", "4g", 0, 0.3341, 0], ["La", "2d", 0, 0.5, 0.5], ["Ce", "4h", 0, 0.1667, 0.5], ["Te", "4i", 0.2301, 0, 0.6972], ["Te", "8j", 0.2337, 0.3322, 0.6975]], "relaxed_in": "r²SCAN+rVV10", "starting_structure": "a calculated one from the Alexandria database"}, "ground_state": {"method": "r²SCAN+rVV10", "program": "our DFT code", "energy_above_hull_meV_per_atom": 0, "magnetic_order": "antiferromagnetic"}, "notes_on_the_results": {"notes": ["Part of La 5d lies far down, among the s bands, which pull its lower mark down to −8.9 eV, and can pull its centre too, which comes out at −2.70 eV, so neither is given as a value.", "Part of Ce 5d lies far down, among the s bands, which pull its lower mark down to −8.9 eV, and can pull its centre too, which comes out at −2.70 eV, so neither is given as a value.", "The highest energy at which Cs 5p holds most of the states is −8.69 eV, and the next band begins 5.40 eV above that.", "The remaining notes are on the crystal's structure and ground state.", "Beside the open 4f shell of trivalent Ce, the gap in r²SCAN+rVV10 usually opens at the 4f levels, and one of this size was typically a third of HSE06's in our tests."]}, "run_times": {"this_property": ["Our DFT code, r²SCAN+rVV10 single point with density of states (12 atoms, 48 k-points, 448-point k-mesh for the density of states, spin-polarised): 5.5 min on 16 vCPUs (Intel Xeon)."]}}